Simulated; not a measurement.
{"formula": "La3YZr4O14", "space_group": "R-3m", "property": "electronic permittivity and Born charges", "method": {"name": "HSE06 perturbation theory, with the ions held, on the structure from r²SCAN", "program": "dft", "known_error": "In our tests of HSE06 on 19 crystals without moments, the electronic permittivity was typically 2% from the measured one, and at worst 35% too low."}, "notes": ["The indices and the reflectance, at normal incidence, hold well below the gap and above the vibrations, and the polarisability is by Clausius and Mossotti's relation. A single permittivity is a mean over directions, and the single index and the reflectance follow from the mean electronic permittivity. The principal indices are listed lowest first, and the birefringence is their spread.", "Tensors have x along a and y in the plane of a and b, and a Born tensor is that of the atom at its site's listed position, with a row for each direction of the field. An element's sites are numbered in the structure's order.", "The remaining notes are on the crystal's structure and ground state.", "The gap in r²SCAN is typically 20 to 30% too narrow, by our tests."], "caution": "Some of these results are doubtful; see the notes after them.", "values": {"electronic_permittivity": 4.16, "refractive_index": 2.04, "principal_refractive_indices": [2.039, 2.039, 2.04], "birefringence": 0.001, "reflectance_below_the_gap": 0.117, "electronic_polarisability_Å3_per_formula_unit": 37.9, "electronic_permittivity_tensor": [[4.16, 0, 0], [0, 4.16, 0], [0, 0, 4.16]], "born_charges_e": [{"site": "La", "mean": 4.08, "tensor": [[4.0, 0, 0], [0, 4.19, -0.14], [0, -0.13, 4.04]]}, {"site": "Y", "mean": 3.94, "tensor": [[3.81, 0, 0], [0, 3.81, 0], [0, 0, 4.22]]}, {"site": "Zr1", "mean": 5.54, "tensor": [[5.91, 0, 0], [0, 5.91, 0], [0, 0, 4.81]]}, {"site": "Zr2", "mean": 5.52, "tensor": [[5.84, 0, 0], [0, 4.99, 0.32], [0, 0.34, 5.72]]}, {"site": "O1", "mean": -2.73, "tensor": [[-2.72, 0, 0], [0, -2.72, 0], [0, 0, -2.76]]}, {"site": "O2", "mean": -2.75, "tensor": [[-2.69, 0.43, 0.56], [0.43, -2.19, -0.33], [0.57, -0.33, -3.36]]}, {"site": "O3", "mean": -2.72, "tensor": [[-2.6, -0.74, -0.21], [-0.74, -3.46, 0.12], [-0.22, 0.13, -2.11]]}]}, "structure": {"cell": {"a": 7.594, "c": 18.588}, "sites": [["La", "9d", 0.5, 0, 0.5], ["Y", "3a", 0, 0, 0], ["Zr", "3b", 0, 0, 0.5], ["Zr", "9e", 0.5, 0, 0], ["O", "6c", 0, 0, 0.119], ["O", "18h", 0.1389, 0.8611, 0.4445], ["O", "18h", 0.1402, 0.8598, 0.6933]], "relaxed_in": "r²SCAN", "starting_structure": "a guess, made by putting other elements into another crystal's structure, and relaxing or resizing it with learned potentials"}, "ground_state": {"method": "r²SCAN", "program": "dft", "energy_above_hull_meV_per_atom": 16, "magnetic_order": "none"}, "notes_on_the_results": {"notes": ["The structure's stability wasn't tested in HSE06. In r²SCAN a vibration at Γ is imaginary, at 80i cm⁻¹."]}, "run_times": {"this_property": ["HSE06 single point (22 atoms, 2×2×2 k-mesh): 12 s on 16 vCPUs (Intel Xeon).", "HSE06 DFPT permittivity and Born charges with their ground state (22 atoms, 2×2×2 k-mesh, further k-points of its own for the field's response): 2.8 min on 16 vCPUs (Intel Xeon).", "Together these used 47 vCPU-minutes."]}}